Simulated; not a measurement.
{"formula": "PtCr2O6", "space_group": "Pnnm", "property": "band gap", "method": {"name": "HSE06, without phonons or spin–orbit coupling", "program": "dft", "known_error": "In our tests on 44 magnetic insulators of 3d metals, HSE06 missed the measured gap, mostly an edge of absorption, by 0.7 eV on average, and was usually too wide."}, "notes": ["The least direct gap is taken within one spin.", "HSE06's band edges were sought on its k-mesh, at points where the ground state's bands lie at or near their edges, and where its own levels pointed to a narrower gap. So a place that symmetry doesn't fix is usually taken from those bands, and is only rough.", "HSE06 can hold up moments and open a false gap in a compound that is really a metal, as many with one d electron or a mixed valence are.", "HSE06 with spin–orbit coupling isn't set up here for magnets.", "Spin–orbit coupling, which is left out, may change this gap.", "Coordinates of k are in the reciprocal axes of the conventional cell.", "The remaining notes are on the crystal's structure and ground state.", "r²SCAN+U can choose the wrong magnetic order, or give one to a crystal that really has none."], "caution": "The crystal's structure or ground state is in some doubt; see the notes after the results.", "values": {"band_gap_eV": 0.88, "gap_type": "indirect", "valence_top_at": "near k = (0.33, 0, 0)", "conduction_bottom_at": "Γ", "least_direct_gap_eV": 1.05, "least_direct_gap_at": "zone-boundary point k = (0.5, 0.5, 0.5)", "band_gap_with_spin_orbit_eV": null, "sizes_of_the_largest_moments_within_atomic_spheres_μB": {"Cr": 1.86}}, "structure": {"cell": {"a": 4.461, "b": 5.151, "c": 8.176}, "sites": [["Pt", "2a", 0, 0, 0], ["Cr", "4f", 0, 0.5, 0.1859], ["O", "4g", 0.2011, 0.3438, 0], ["O", "8h", 0.2366, 0.8254, 0.1724]], "relaxed_in": "r²SCAN+U (U = 1 eV on Cr)", "starting_structure": "a calculated one from the Alexandria database"}, "ground_state": {"method": "r²SCAN+U", "program": "dft", "energy_above_hull_meV_per_atom": 63, "band_gap_eV": 0.0, "band_gap_with_spin_orbit_eV": 0.0, "magnetic_order": "ferromagnetic"}, "notes_on_the_results": {"notes": ["Both edges belong to the majority spin.", "The structure was relaxed as a metal's, since r²SCAN+U leaves it no gap.", "The remaining notes are on the crystal's structure and ground state.", "The gap depends on the magnetic order: on the k-points of the final runs in r²SCAN+U, an order with opposed spins at +18.1 meV per Cr has a gap of about 0.6 eV, where the given order has none.", "The crystal comes out as a metal with its U, which suits insulators: a U favours moments, and an order of charges or orbitals that would open a gap can be missed."]}, "run_times": {"this_property": ["HSE06 single point with band energies, 5 runs (18 atoms, 72 k-points, spin-polarised): from 68 s to 94 s (both of those: bands at 10 k-points) on 16 vCPUs (AMD EPYC), summing to 6.4 min.", "PBEsol+U single point, 6 runs (18 atoms, 18 k-points, spin-polarised): 7 to 13 s each on 4 vCPUs (AMD EPYC), summing to 57 s.", "PBEsol+U search for the lowest filling of the orbitals (18 atoms, 18 k-points, spin-polarised, light settings): 16 s on 4 vCPUs (AMD EPYC).", "Together these used 1.8 vCPU-hours."]}}